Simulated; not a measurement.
{"material": "amorphous B₈₀C₂₀ at 1.972 g/cm³", "family": "covalent amorphous films", "design": {"base": "B", "second": "C", "second_percent": 20, "third": null, "third_percent": 0, "fourth": null, "fourth_percent": 0, "packing": 75}, "nominal_atomic_percent": {"B": 80.0, "C": 20.0}, "method": "One cell of this glass, which learned potentials quenched from the melt and DFT then relaxed. One cell's values scatter about the glass's. Springs hindered gas molecules from forming while it was hot, and where there is Si they also hinder any O from bonding to C or H. The density is an input. So fast a quench leaves far more dangling bonds than a real film has, and the composition may really crystallise or unmix. VASP then calculated the cells in r²SCAN+rVV10 at one k-point, without spin. A cell counts as relaxed if no force is over 0.15 eV/Å. A learned potential proposes how the ions follow a strain or a field, and directions in which it slides are pinned. That can leave one cell's modulus a fifth too high. The moduli are Voigt's averages, an upper bound. Neighbours are counted within 0.4 Å of the sum of their covalent radii but not across four-membered rings, and their means are over the atoms other than hydrogen. The mean bond length averages each kind of bond's median, and leaves out bonds to hydrogen. The formation energy is from the elements' crystals and molecules, whose runs had their own cutoff and k-meshes, with no correction. The electrons' responses are plain r²SCAN's. The spectrum is of independent electrons on a finer mesh, with the empty bands raised by HSE06's shift. The index is at 633 nm, from ε∞ in a finite field, with that spectrum's dispersion. A defect's absorption can pull a cell's index below √ε∞.", "check_against_measurements": {"summary": "Against measurements on deposited films, at their measured densities, this method's mean error, and its root-mean-square error in a change, were: Young's modulus 15% high and 31% (9 cases, and 4 with no value); index 31% high and 76% (10 cases, and 7 with no value); dielectric constant κ 4% low and 23% (13 cases, and 1 with no value). Over amorphous materials of all sorts, they were 1% high and 2% for 50 bond lengths, and 1% high and 13% for 53 coordination numbers. The index did no better than predicting no change. No formation energy or thermal conductivity was compared.", "properties": {"Young's modulus": {"bar": "missed, with an error in a change of 31%, against a bar of 22% and 143% for predicting no change", "least_change_taken_as_resolved": "37%"}, "dielectric constant κ": {"bar": "missed, with an error in a change of 23%, against a bar of 15% and 40% for predicting no change", "least_change_taken_as_resolved": "27%"}, "mean bond length": {"bar": "missed, with an error in a change of 2.7% among films, against a bar of 2% and 22% for predicting no change", "least_change_taken_as_resolved": "4%"}, "mean coordination number": {"bar": "missed, with an error in a change of 13% (15% among films), against a bar of 10% and 69% for predicting no change", "least_change_taken_as_resolved": "17%"}}, "failed": {"refractive index": "an error in a change of 76%, against a bar of 3.5% and 18% for predicting no change"}}, "atoms_in_the_cell": {"B": 80, "C": 20}, "density_g_per_cm3": 1.972, "youngs_modulus_gpa": 269.648, "mean_coordination": 5.16, "mean_bond_length_angstrom": 1.761, "formation_energy_ev_per_atom": 0.308, "pressure_gpa": -10.58, "bulk_modulus_gpa": 132.871, "shear_modulus_gpa": 116.051, "hse06_gap_between_levels_at_gamma_ev": 0.667, "failures": ["It gave no response to a field. Its ε∞ was very uneven or far too large, as a level in the gap can make it, and is left out."], "structure_from_the_learned_potential": {"cubic_cell_side_angstrom": 9.763, "positions_angstrom": {"B": [[2.657, 7.103, 1.275], [4.038, 4.991, 9.342], [5.193, 7.46, 6.667], [5.249, 2.826, 4.686], [7.436, 5.092, 7.146], [6.868, 6.149, 2.117], [2.712, 0.395, 4.697], [1.537, 7.956, 3.572], [2.723, 1.373, 3.01], [1.615, 8.917, 7.513], [4.469, 7.302, 4.938], [1.899, 6.063, 5.858], [0.469, 0.497, 7.319], [1.908, 6.115, 4.042], [6.212, 0.517, 6.211], [9.55, 2.969, 3.201], [9.205, 2.009, 7.484], [4.123, 9.024, 4.379], [4.829, 5.843, 3.993], [1.389, 2.346, 9.038], [7.983, 8.016, 7.361], [5.055, 2.561, 7.232], [1.629, 4.208, 1.29], [3.563, 6.787, 9.38], [9.334, 7.92, 6.182], [1.197, 5.059, 9.498], [1.14, 5.972, 1.223], [4.226, 0.396, 5.904], [7.996, 6.354, 0.084], [0.104, 2.233, 0.49], [6.534, 3.826, 8.041], [3.504, 6.942, 6.478], [8.844, 0.531, 8.371], [9.161, 5.395, 7.603], [7.666, 7.876, 5.636], [9.512, 7.186, 7.781], [1.47, 0.834, 0.205], [9.647, 0.695, 5.257], [5.463, 8.778, 5.352], [0.624, 9.421, 8.926], [8.495, 2.176, 9.168], [2.653, 5.45, 2.174], [3.192, 4.821, 3.829], [6.013, 1.633, 8.498], [3.445, 3.106, 4.199], [5.81, 4.073, 2.58], [5.637, 2.739, 0.208], [2.011, 0.704, 8.251], [5.033, 9.116, 7.34], [8.069, 0.761, 4.691], [2.933, 2.003, 8.931], [3.621, 4.205, 1.133], [8.937, 2.216, 5.792], [4.818, 4.129, 7.886], [9.431, 3.627, 4.811], [6.185, 4.64, 4.698], [2.648, 7.509, 5.003], [6.754, 6.792, 6.846], [8.879, 6.665, 4.97], [0.252, 6.305, 6.332], [2.555, 3.906, 9.544], [7.903, 6.479, 8.232], [8.019, 2.613, 4.075], [3.293, 9.459, 2.977], [4.399, 4.443, 5.074], [0.981, 1.714, 2.65], [1.756, 6.807, 9.465], [0.734, 2.198, 4.704], [7.273, 5.804, 5.477], [4.034, 2.492, 2.611], [3.331, 9.43, 7.435], [4.483, 2.335, 8.743], [4.181, 5.917, 1.236], [2.583, 5.479, 8.517], [1.932, 0.147, 1.731], [0.404, 5.387, 4.729], [0.208, 6.625, 3.503], [8.808, 5.06, 5.879], [3.993, 7.849, 7.967], [9.377, 1.185, 3.581]], "C": [[0.067, 3.061, 8.562], [4.891, 3.214, 1.599], [4.016, 4.696, 6.609], [5.49, 5.717, 2.388], [2.322, 8.449, 2.207], [5.245, 1.763, 5.912], [0.585, 3.052, 1.82], [2.846, 5.43, 6.923], [9.586, 6.292, 2.06], [6.557, 3.368, 3.856], [7.008, 9.328, 5.162], [2.322, 1.962, 4.548], [6.299, 0.207, 7.909], [7.616, 9.426, 7.966], [0.132, 4.469, 8.572], [1.71, 8.909, 4.881], [8.222, 6.271, 1.518], [7.005, 2.723, 9.112], [0.597, 9.129, 5.96], [0.914, 7.89, 8.603]]}}, "structure_relaxed_by_dft": {"cubic_cell_side_angstrom": 9.763, "positions_angstrom": {"B": [[2.681, 7.077, 1.292], [4.073, 4.982, 9.381], [5.231, 7.452, 6.719], [5.203, 2.775, 4.636], [7.502, 5.114, 7.093], [6.878, 6.142, 2.148], [2.695, 0.456, 4.711], [1.525, 7.937, 3.576], [2.628, 1.359, 2.909], [1.641, 8.973, 7.611], [4.493, 7.33, 4.991], [1.945, 6.079, 5.865], [0.503, 0.505, 7.442], [1.924, 6.096, 4.024], [6.2, 0.509, 6.233], [9.588, 2.951, 3.19], [9.198, 1.967, 7.506], [3.972, 8.998, 4.565], [4.844, 5.906, 4.047], [1.31, 2.209, 8.994], [8.019, 8.019, 7.358], [5.059, 2.584, 7.18], [1.652, 4.186, 1.259], [3.611, 6.788, 9.4], [9.375, 7.94, 6.171], [1.24, 5.035, 9.48], [1.166, 5.96, 1.215], [4.228, 0.383, 5.982], [7.998, 6.332, 0.081], [0.012, 2.307, 0.519], [6.593, 3.877, 7.933], [3.559, 6.894, 6.511], [8.818, 0.518, 8.434], [9.211, 5.398, 7.571], [7.683, 7.916, 5.643], [9.556, 7.186, 7.765], [1.137, 0.767, 0.333], [9.64, 0.677, 5.114], [5.433, 8.804, 5.429], [0.552, 9.333, 9.004], [8.44, 2.184, 9.143], [2.646, 5.424, 2.171], [3.159, 4.778, 3.848], [5.989, 1.651, 8.451], [3.477, 3.112, 4.2], [5.809, 4.039, 2.603], [5.578, 2.834, 0.162], [2.046, 0.736, 8.422], [5.054, 9.103, 7.325], [8.023, 0.831, 4.707], [2.899, 2.195, 8.818], [3.615, 4.2, 1.175], [8.972, 2.183, 5.793], [4.862, 4.15, 7.861], [9.431, 3.618, 4.779], [6.267, 4.744, 4.628], [2.677, 7.505, 5.059], [6.783, 6.8, 6.835], [8.911, 6.691, 4.951], [0.297, 6.302, 6.301], [2.593, 3.886, 9.541], [7.935, 6.467, 8.222], [7.956, 2.587, 4.102], [3.192, 9.458, 3.045], [4.398, 4.498, 5.054], [0.876, 1.511, 2.087], [1.792, 6.792, 9.469], [0.752, 2.164, 4.692], [7.336, 5.881, 5.409], [3.96, 2.48, 2.583], [3.332, 9.385, 7.496], [4.463, 2.436, 8.693], [4.187, 5.913, 1.28], [2.633, 5.482, 8.533], [1.816, 0.09, 1.832], [0.406, 5.324, 4.669], [0.215, 6.622, 3.51], [8.847, 5.065, 5.842], [4.046, 7.849, 8.016], [9.455, 1.221, 3.486]], "C": [[0.037, 3.057, 8.606], [4.929, 3.186, 1.602], [4.057, 4.733, 6.605], [5.497, 5.728, 2.441], [2.328, 8.406, 2.217], [5.205, 1.756, 5.895], [0.571, 3.112, 1.79], [2.866, 5.419, 6.951], [9.61, 6.292, 2.052], [6.524, 3.371, 3.903], [6.994, 9.345, 5.173], [2.324, 1.97, 4.518], [6.313, 0.208, 7.928], [7.625, 9.402, 8.007], [0.157, 4.447, 8.555], [1.721, 8.902, 4.876], [8.243, 6.26, 1.525], [6.973, 2.766, 9.031], [0.601, 9.192, 5.95], [0.931, 7.855, 8.638]]}}, "run_times": ["melt and quenches on learned NEPs in LAMMPS, and an anneal on PET-MAD-S 1.6, 6 runs (100 atoms): 3,590 to 4,437 s each on 4 vCPUs (AMD EPYC).", "r²SCAN+rVV10 relaxation in VASP, 6 runs (100 atoms): 479 to 974 s each on 16 vCPUs (AMD EPYC, Intel Xeon).", "r²SCAN response to a field in VASP, with no result, 2 runs: 41 to 2,541 s each on 16 vCPUs (AMD EPYC).", "r²SCAN+rVV10 elastic constants in VASP, 4 runs (100 atoms): 710 to 1,193 s each on 16 vCPUs (AMD EPYC, Intel Xeon).", "HSE06 levels in VASP, 4 runs (100 atoms): 29 to 69 s each on 16 vCPUs (AMD EPYC, Intel Xeon).", "r²SCAN optical spectrum in VASP, 4 runs (100 atoms): 140 to 256 s each on 16 vCPUs (AMD EPYC, Intel Xeon).", "r²SCAN response to a field in VASP, 2 runs (100 atoms): 1,014 to 1,369 s each on 16 vCPUs (AMD EPYC).", "r²SCAN+rVV10 force constants in VASP, 2 runs (100 atoms): 345 to 526 s each on 16 vCPUs (AMD EPYC, Intel Xeon).", "r²SCAN+rVV10 elastic constants in VASP, with no result, 2 runs: 261 to 419 s each on 16 vCPUs (AMD EPYC, Intel Xeon)."]}